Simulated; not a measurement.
{"formula": "SrY2In3", "space_group": "P4/mmm", "property": "relaxed structure and formation energy", "method": {"name": "r²SCAN", "program": "dft", "known_error": "On alloys and other crystals with few anions or none in our tests, it missed measured formation enthalpies by 0.05 eV per atom and volumes by 1.5% on average. Its competing phases and elements may have used any of our builds. Put on one zero, their energies agreed within 0.13 meV per atom in nine of ten, but about one magnetic run in fifty ended in another state."}, "notes": ["A learned potential took the relaxation's first steps, and DFT finished it. No distortion of lower symmetry was looked for, except any that an order of spins or orbitals brings, so the crystal may be unstable against one.", "The hull is built from a list of measured and predicted phases of these elements, in the same method. Most of those were relaxed by a learned potential and then loosely by DFT, which in a few left the potential's cell as it was.", "In our tests the cohesive energies of 22 transition metals missed by 0.4 eV per atom on average, and a compound carries its elements' errors in proportion.", "The states at the Fermi level are averaged over about 0.1 eV.", "A label such as In1 counts that element's sites, in the structure's order.", "The formation energy is relative to fcc Sr (ferromagnetic in r²SCAN, unlike the real metal; the moments lower that metal by about 8 meV per Sr atom), hcp Y (ferromagnetic in r²SCAN, unlike the real metal; the moments lower that metal by about 40 meV per Y atom) and tetragonal In.", "Our list of phases has no other structure of this formula, so none was compared."], "values": {"formation_energy_eV_per_atom": -0.582, "energy_above_hull_meV_per_atom": 20, "cohesive_energy_eV_per_atom": 3.45, "band_gap_eV": 0.0, "states_at_fermi_level_per_eV_per_atom": 0.6, "unenhanced_sommerfeld_coefficient_mJ_per_K2_per_mol_of_atoms": 1.41, "density_g_per_cm3": 5.9, "volume_Å3_per_atom": 28.6, "magnetic_order": "none", "dimensions_of_bonding": 3, "is_polar": false, "nearest_neighbours_Å": {"Y–In": 3.24, "Sr–In": 3.5}, "neighbours": {"Sr": "8 In at 3.50 Å, 4 Sr at 3.86 Å and 2 Y at 3.94 Å", "Y": "8 In (4 at 3.24 and 4 at 3.28 Å), 5 Y (1 at 3.64 and 4 at 3.86 Å) and 1 Sr at 3.94 Å", "In1": "8 Y at 3.28 Å and 2 In at 3.56 Å", "In2": "4 Y at 3.24 Å, 4 Sr at 3.50 Å and 1 In at 3.56 Å"}, "lowest_mixture_of_other_formulas": [{"formula": "YIn", "space_group": "Cmcm", "share_of_atoms": 0.667, "formation_energy_eV_per_atom": -0.621, "structure_is_by_analogy": true}, {"formula": "SrIn", "space_group": "Fdd2", "share_of_atoms": 0.333, "formation_energy_eV_per_atom": -0.564, "structure_is_from": "the Materials Project"}], "energy_above_that_mixture_meV_per_atom": 20}, "structure": {"cell": {"a": 3.861, "c": 11.509}, "sites": [["Sr", "1a", 0, 0, 0], ["Y", "2g", 0, 0, 0.3419], ["In", "1d", 0.5, 0.5, 0.5], ["In", "2h", 0.5, 0.5, 0.1909]], "relaxed_in": "r²SCAN", "before_relaxation": {"source": "a calculated one from the Alexandria database", "space_group": "P4/mmm", "cell": {"a": 3.841, "c": 11.735}, "sites": [["Sr", "1a", 0, 0, 0], ["Y", "2g", 0, 0, 0.3423], ["In", "1d", 0.5, 0.5, 0.5], ["In", "2h", 0.5, 0.5, 0.1888]]}}, "notes_on_the_results": {"notes": ["The YIn in the mixture lies 17 meV per atom below a measured form, which is in space group Pm-3m (COD 1539397).", "The relaxed crystal is itself among the listed phases, one from Alexandria.", "No lower state came from starting with parallel or opposed spins."]}, "run_times": {"relaxation_and_ground_state": ["The learned potential PET-MAD, first guess at the structure, which DFT may not use (6 atoms): 11 s on 4 vCPUs (AMD EPYC).", "r²SCAN single point, 13 runs: from 4 s (6 atoms, 243 k-points, light settings) to 19 s (12 atoms, 98 k-points, spin-polarised, light settings) on 4 vCPUs (AMD EPYC), summing to 2.3 min.", "r²SCAN single point (12 atoms, 128 k-points, spin-polarised, light settings): 9 s on 16 vCPUs (AMD EPYC).", "r²SCAN relaxation (6 atoms, 256 k-points, 4 steps): 14 s on 4 vCPUs (AMD EPYC).", "r²SCAN single point with band energies (6 atoms, 256 k-points, bands at 126 k-points): 12 s on 4 vCPUs (AMD EPYC).", "Together these used 14 vCPU-minutes."]}}